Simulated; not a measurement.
{"formula": "Pt2CuAg", "space_group": "R3m", "property": "relaxed structure and formation energy", "method": {"name": "r²SCAN", "program": "our DFT code", "known_error": "On alloys and other crystals with few anions or none in our tests, it missed measured formation enthalpies by 0.05 eV per atom and volumes by 1.5% on average. Its competing phases and elements may have used any of our builds. Put on one zero, their energies agreed within 0.13 meV per atom in nine of ten, but about one magnetic run in fifty ended in another state."}, "notes": ["A learned potential took the relaxation's first steps, and DFT finished it. No distortion of lower symmetry was looked for, except any that an order of spins or orbitals brings, so the crystal may be unstable against one.", "The values with spin–orbit coupling rest on a further run, with no atom moved. All the others leave it out. In our tests on six compounds, our DFT code and VASP differed by 0.01 eV per atom on average in the coupling's effect on the formation energy.", "The hull is built from a list of measured and predicted phases of these elements, in the same method. Most of those were relaxed by a learned potential and then loosely by DFT, which in a few left the potential's cell as it was.", "In our tests the cohesive energies of 22 transition metals missed by 0.4 eV per atom on average, and a compound carries its elements' errors in proportion.", "The states at the Fermi level are averaged over about 0.1 eV.", "A label such as Pt1 counts that element's sites, in the structure's order.", "The formation energy is relative to fcc Pt, fcc Cu and fcc Ag."], "caution": "Some of these results are doubtful; see the notes after them.", "structure": {"cell": {"a": 2.757, "c": 27.064}, "sites": [["Pt", "3a", 0, 0, 0], ["Pt", "3a", 0, 0, 0.179], ["Cu", "3a", 0, 0, 0.5896], ["Ag", "3a", 0, 0, 0.4226]], "relaxed_in": "r²SCAN", "before_relaxation": {"source": "a calculated one from the Alexandria database", "space_group": "R3m", "cell": {"a": 2.781, "c": 27.499}, "sites": [["Pt", "3a", 0, 0, 0], ["Pt", "3a", 0, 0, 0.1787], ["Cu", "3a", 0, 0, 0.5895], ["Ag", "3a", 0, 0, 0.4225]]}}, "values": {"formation_energy_eV_per_atom": -0.125, "energy_above_hull_meV_per_atom": 8, "cohesive_energy_eV_per_atom": 4.66, "band_gap_eV": 0.0, "states_at_fermi_level_per_eV_per_atom": 0.39, "unenhanced_sommerfeld_coefficient_mJ_per_K2_per_mol_of_atoms": 0.92, "density_g_per_cm3": 15.7, "volume_Å3_per_atom": 14.85, "magnetic_order": "none", "formation_energy_with_spin_orbit_eV_per_atom": -0.113, "band_gap_with_spin_orbit_eV": 0.0, "states_at_fermi_level_with_spin_orbit_per_eV_per_atom": 0.42, "dimensions_of_bonding": 3, "is_polar": true, "nearest_neighbours_Å": {"Pt–Cu": 2.62, "Ag–Ag": 2.76}, "neighbours": {"Pt1": "3 Cu at 2.62 Å, 6 Pt at 2.76 Å and 3 Ag at 2.89 Å [cuboctahedron]", "Pt2": "3 Cu at 2.63 Å, 6 Pt at 2.76 Å and 3 Ag at 2.90 Å [anticuboctahedron]", "Cu": "6 Pt (3 at 2.62 and 3 at 2.63 Å) and 6 Cu at 2.76 Å [cuboctahedron]", "Ag": "6 Ag at 2.76 Å and 6 Pt (3 at 2.89 and 3 at 2.90 Å) [anticuboctahedron]"}, "lowest_mixture_of_other_formulas": [{"formula": "PtAg", "space_group": "R-3m", "share_of_atoms": 0.5, "formation_energy_eV_per_atom": -0.082, "structure_is_from": "the Materials Project"}, {"formula": "PtCu", "space_group": "R-3m", "share_of_atoms": 0.5, "formation_energy_eV_per_atom": -0.184, "structure_is_from": "the Materials Project"}], "energy_above_that_mixture_meV_per_atom": 8}, "notes_on_the_results": {"notes": ["Another structure of this formula, one from Alexandria in space group R-3m, lies 6 meV per atom below the crystal. That structure has a formation energy of −0.131 eV per atom and 14.8 Å³ per atom, and is listed with 4 atoms in its primitive cell. On its own mesh of k-points, that structure's gap is zero in r²SCAN.", "No lower state came from starting with parallel spins. The first, coarse run had moments, which died in the relaxation."]}, "run_times": {"relaxation_and_ground_state": ["The learned potential PET-MAD, first guess at the structure, which DFT may not use (4 atoms): 9 s on 4 vCPUs (AMD EPYC).", "Our DFT code, r²SCAN single point, 4 runs (4 atoms): from 7 s (128 k-points, spin-polarised) to 19 s (675 k-points, spin-polarised, light settings) on 4 vCPUs (Intel Xeon), summing to 55 s.", "Our DFT code, r²SCAN relaxation, 2 runs (4 atoms, 675 k-points, spin-polarised, 4 steps): 24 s each on 4 vCPUs (Intel Xeon).", "Our DFT code, r²SCAN relaxation (4 atoms, 3,456 k-points, 5 steps): 15 s on 16 vCPUs (AMD EPYC).", "Our DFT code, r²SCAN single point with band energies (4 atoms, 784 k-points, bands at 338 k-points): 19 s on 4 vCPUs (AMD EPYC).", "Our DFT code, r²SCAN single point with density of states (4 atoms, 2,646 k-points): 18 s on 4 vCPUs (AMD EPYC).", "Our DFT code, r²SCAN+SOC single point with density of states (4 atoms, 2,646 k-points): 26 s on 16 vCPUs (AMD EPYC).", "Together these used 21 vCPU-minutes."]}}